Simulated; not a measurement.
{"formula": "Eu(ClO4)3", "space_group": "P6_3/m", "property": "orbital make-up of the electronic states", "method": {"name": "r²SCAN, with Löwdin's projections of the states", "program": "our DFT code", "known_error": "In our tests on 61 crystals, our DFT code and VASP agreed within 0.05 eV on a centre and 1 point on a share nine times in ten, but another choice of orbitals often changes a share by 10 to 60% of itself, and typically moves a centre by 0.1 eV, or by 0.3 for an early metal's d and 0.7 for a metal's p."}, "notes": ["Our DFT code projects the states on free atoms' orbitals, made orthogonal by Löwdin's method, and our own script averages over energy, so counts and shares are approximate.", "A shell's centre is the mean energy of the middle 80% of its filled states, over all its element's atoms, and its marks are the means around their 10% and 90% points. Its count includes its share of the bonds, so a formally empty shell has one too.", "What a shell has below the lowest energy that is counted, as in the 2s bands of N, O and F, is left out, so its count can be short.", "Energies are from the valence-band top, and states are counted down to −12 eV. A shell may have gaps between its marks, so its centre is a mean and needn't be a level. Weight in a distant band can pull a mark far out, and the centre too.", "The shares of the highest filled and the lowest empty state are means over any states that are degenerate with them. Those within 0.3 eV can differ, since a flatter band nearby can outweigh that state.", "The rest of the states lies in shells that aren't named, such as most elements' outer s, or in no orbital, as between the atoms. Most metals' empty p shells aren't projected on, so their neighbours' counts and shares take in part of that weight.", "The d shell of Eu is wide enough to take in part of the neighbours' states, so its weight in the filled states can be too high.", "These states are calculated without spin–orbit coupling, which would split Eu 4f.", "The remaining notes are on the crystal's structure and ground state.", "r²SCAN puts Eu's filled 4f levels too high, which narrows the gap of a compound of divalent Eu or closes it, and its volume can be 5% too small. It also binds trivalent Eu too weakly, by about 0.6 eV for each Eu atom beyond its usual error, in our test against measurement.", "Beside the open 4f shell of trivalent Ce, Eu or Yb, the gap in r²SCAN usually opens at the 4f levels, and was 4 to 8 times too narrow in our tests on five oxides.", "r²SCAN can choose the wrong magnetic order, or give one to a crystal that really has none."], "caution": "The crystal's structure or ground state is in some doubt; see the notes after the results.", "structure": {"cell": {"a": 9.317, "c": 5.79}, "sites": [["Eu", "2c", "1/3", "2/3", 0.25], ["Cl", "6h", 0.3876, 0.0945, 0.25], ["O", "6h", 0.0241, 0.4696, 0.25], ["O", "6h", 0.2134, 0.0176, 0.25], ["O", "12i", 0.2007, 0.7451, 0.5476]], "relaxed_in": "r²SCAN", "starting_structure": "a measured one from the Crystallography Open Database"}, "values": {"filled_shells": {"Eu 5d": {"electrons_per_atom": 1.1, "centre_eV": -5.53, "lower_mark_eV": -10.3, "upper_mark_eV": -1.1}, "Eu 4f": {"electrons_per_atom": 6.2, "centre_eV": -1.1, "lower_mark_eV": -1.7, "upper_mark_eV": -0.5}, "Cl 3p": {"electrons_per_atom": 1.4, "centre_eV": -7.39, "lower_mark_eV": -8.0, "upper_mark_eV": -5.1}, "O 2p": {"electrons_per_atom": 4.6, "centre_eV": -2.81, "lower_mark_eV": -7.6, "upper_mark_eV": -0.3}}, "shares_within_0.3_eV_of_the_valence_band_top_percent": {"O 2p": 94, "Eu 4f": 5, "the rest": 1}, "shares_within_0.3_eV_of_the_conduction_band_bottom_percent": {"Eu 4f": 79, "O 2p": 20, "the rest": 1}, "shares_of_the_highest_filled_state_percent": {"O 2p": 98, "Eu 4f": 1, "the rest": 1}, "shares_of_the_lowest_empty_state_percent": {"Eu 4f": 90, "O 2p": 9, "the rest": 1}, "other_spins_edge_below_the_valence_band_top_eV": 0.06, "other_spins_edge_above_the_conduction_band_bottom_eV": 4.16, "top_and_bottom_have_opposite_spins": false}, "ground_state": {"method": "r²SCAN", "program": "our DFT code", "energy_above_hull_meV_per_atom": 124, "magnetic_order": "ferromagnetic", "kind_of_order_is_decided_in_this_method": false}, "notes_on_the_results": {"notes": ["The remaining notes are on the crystal's structure and ground state.", "Learned potentials relaxed some other structures of this formula and put them higher, and DFT didn't calculate them, so one may still be lower.", "Its Eu has a moment of about 6 μB, which marks it as trivalent, or nearly so. The real trivalent ion has no moment in its ground state, since its orbital moment, which is left out here, cancels its spin. r²SCAN also puts its one empty majority-spin 4f level at or just above the Fermi level, which closes any real gap or makes it far too narrow.", "The magnetic order is undecided, since the lowest states are too close to rank with confidence.", "A distortion to a lower symmetry shifts atoms by up to 0.02 Å, which is averaged out in the structure that is given."]}, "run_times": {"this_property": ["Our DFT code, r²SCAN single point with density of states (32 atoms, 80 k-points, 490-point k-mesh for the density of states, spin-polarised): 3.0 min on 16 vCPUs (AMD EPYC)."]}}